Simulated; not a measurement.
{"formula": "Mn2SnS4", "space_group": "P2/m", "property": "band gap", "method": {"name": "HSE06, without phonons or spin–orbit coupling", "program": "dft", "known_error": "In our tests HSE06 left no gap in two magnets that are measured to have one of about 1 eV or more."}, "notes": ["The calculation keeps the crystal's symmetry, so it could miss a gap that needs orbitals or charges to order, or atoms to pair.", "The remaining notes are on the crystal's structure and ground state.", "Without a U, r²SCAN can turn an insulating sulfide or selenide with moments into a metal, as r²SCAN did GaV₄S₈ in our tests, though most such metals had no gap in HSE06 either.", "r²SCAN can give a metal moments that are too large, or that the real one lacks, and can choose the wrong order."], "values": {"band_gap_eV": 0.0}, "structure": {"cell": {"a": 6.29, "b": 3.601, "c": 6.641, "beta": 108.09}, "sites": [["Mn", "1a", 0, 0, 0], ["Mn", "1e", 0.5, 0.5, 0], ["Sn", "1f", 0, 0.5, 0.5], ["S", "2m", 0.2648, 0, 0.7654], ["S", "2n", 0.2222, 0.5, 0.2028]], "relaxed_in": "r²SCAN", "starting_structure": "a calculated one from the Materials Project"}, "ground_state": {"method": "r²SCAN", "program": "dft", "energy_above_hull_meV_per_atom": 106, "band_gap_eV": 0.0, "band_gap_with_spin_orbit_eV": 0.0, "magnetic_order": "ferromagnetic"}, "notes_on_the_results": {"notes": ["Neither spin has a gap at the Fermi level in HSE06.", "The remaining notes are on the crystal's structure and ground state.", "Another structure of this formula, one from the Materials Project in space group Cmmm, lies 86 meV per atom below the crystal."]}, "run_times": {"this_property": ["HSE06 single point with band energies, 2 runs (7 atoms, 96 k-points, bands at 11 k-points, spin-polarised): 33 to 43 s each on 16 vCPUs (AMD EPYC).", "PBEsol+U single point, 2 runs (7 atoms, 16 k-points, spin-polarised): 7 s each on 4 vCPUs (AMD EPYC).", "PBEsol+U search for the lowest filling of the orbitals (7 atoms, 16 k-points, spin-polarised, light settings): 6 s on 4 vCPUs (AMD EPYC).", "Together these used 22 vCPU-minutes."]}}